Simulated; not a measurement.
{"material": "amorphous SiO₂/largely crystalline HfO₂ with an oxide layer of 75% B and 25% Sn", "family": "dipole layers between amorphous silica and largely crystalline hafnia", "design": {"dopant": "Sn", "codopant": "B", "share": 75}, "added_cations_1e14_per_cm2": {"B": 5.44, "Sn": 1.81}, "method": "Learned potentials made this structure. NEP89 quenched the two films, and PET-MAD relaxed them, and then, with every mass set to 25 u, melted the middle of the stack at 5000 K, held it at 3200 K for 4.5 ps, cooled it to 1400 K in 9 ps and then to 100 K, and relaxed it. r²SCAN at 500 eV (PAW, Γ point, dipole correction) then relaxed it for up to 12 steps, towards 0.12 eV/Å. Atoms tagged 0 stayed where the potentials put them, and those tagged 2 moved as one body. The undoped stacks' and crystalline oxides' values were calculated beforehand in the DFT code, with the same PAW files. A threshold shift is the vacuum step of a blank, which is the same stack with a layer of HfO₂, less this stack's.", "check_against_measurements": "This method missed its check: for six elements, differences between mean shifts were 0.32 V off, where 0.25 was allowed and predicting no change gives 0.44. That supports a large change's direction, and not its size. The other quantities are unchecked. No measured shift was compared for B. No measured shift was compared for Sn.", "limits": "There is no silicon channel, gate metal or fixed charge, and the layer was put at the interface by hand. The potentials have no explicit long-range electrostatics. PET-MAD's energies favour large dipoles more than r²SCAN's do, so it probably exaggerates differences between layers. The slab's free faces can set its gap. The melt's height is fixed by an assumed volume for each oxide, which the added thickness mostly repeats.", "note": "This is one small glass. Its step scatters from glass to glass by 0.6 to 1.2 V, depending on the layer, so only the mean of many is a prediction. A state's shares are as the DFT code divides it among the atoms, and another division would give other shares.", "zero_of_the_shifts": "The blank only adds HfO₂ to HfO₂, which should shift nothing, yet its vacuum step lies 0.26 ± 0.05 V from that of the stack with no layer, for an unknown cause. So the zero of these shifts is unsure by about that much, and those from the blank were mostly more negative than the measured ones. This layer's mean shift is negative from the blank and positive from the stack with no layer, so the calculation doesn't show which way it moves a threshold.", "threshold_shift_of_all_cells_V": {"mean": -0.013, "standard_error": 0.08, "cells": 111, "mean_from_the_stack_with_no_layer": 0.24}, "r2SCAN": {"vacuum_step_hafnia_less_silica_eV": -0.001, "slab_gap_eV": 3.105, "highest_filled_state_shares": {"O": 0.95, "Si": 0.0, "Hf": 0.05, "Sn": 0.0, "B": 0.0}, "lowest_empty_state_shares": {"O": 0.54, "Si": 0.03, "Hf": 0.05, "Sn": 0.36, "B": 0.03}, "threshold_shift_V": -0.453, "largest_force_left_eV_per_angstrom": 0.9, "dopants": {"B": {"effective_coordination_number": 3.27, "oxygen_bond_angstrom": 1.407, "share_of_its_oxygens_on_Si": 0.33, "share_of_its_oxygens_on_Hf": 0.56}, "Sn": {"effective_coordination_number": 4.92, "oxygen_bond_angstrom": 2.039, "share_of_its_oxygens_on_Si": 0.4, "share_of_its_oxygens_on_Hf": 0.5}}, "Si_O_Si_bridges": 40, "oxygens_on_one_Si": 16, "O_O_bonds": 0}, "structure_from_the_learned_potentials": {"cell_angstrom": [10.5, 10.5, 29.0], "elements": "O O Si Si Si O O O Si O O Si O O Si O Si O Si Si O O O O O Si O Si O O O O Si O Si Si O O Si O O O O Si O O O O O O Si O O Si O O O O O O Si O Si O Si Si O O O Si Si O O O O O O O Hf O O Hf O Hf O Hf Hf O Hf O Hf Hf O O Hf O O O Hf O O O O O O Hf O O Hf O O Hf O O Hf O Hf O Hf O Hf Hf Hf O Hf O Hf O O O Hf O O O O O O O O O Hf O O Hf O Sn O B B B O O O B Sn B O O O B O O O O O", "tags": "111000111001100110111010000111100000001000100111101011110011111010111000221111211121221112211211222122211221112111112111122122111212121122111112111111111111111111111", "positions_angstrom": [[3.54, 0.376, 10.212], [9.429, 0.699, 10.639], [1.904, 7.506, 15.018], [5.177, 0.056, 6.881], [10.236, 8.836, 7.267], [8.065, 0.122, 8.58], [0.329, 4.428, 10.892], [4.531, 10.347, 16.178], [6.47, 2.544, 11.292], [1.141, 4.42, 7.661], [4.697, 5.555, 5.701], [0.595, 6.018, 10.876], [4.128, 5.522, 12.075], [2.021, 5.082, 5.296], [1.091, 3.98, 6.095], [9.875, 6.997, 11.128], [4.89, 8.708, 12.47], [6.965, 6.523, 6.844], [9.002, 9.953, 9.705], [4.665, 4.044, 9.28], [1.143, 6.386, 9.394], [5.476, 10.496, 8.444], [8.027, 6.881, 9.16], [4.266, 1.364, 6.482], [8.49, 2.088, 6.852], [3.159, 6.142, 5.826], [2.283, 10.496, 5.511], [5.128, 0.065, 10.03], [1.638, 8.931, 14.269], [1.778, 2.319, 10.44], [0.601, 6.618, 15.311], [9.384, 10.019, 6.471], [2.674, 8.983, 6.024], [4.204, 9.258, 6.602], [2.622, 1.268, 6.495], [8.585, 3.684, 6.508], [8.774, 4.814, 7.688], [2.877, 6.382, 7.414], [2.812, 1.602, 9.444], [6.706, 0.15, 6.275], [2.934, 7.616, 5.143], [1.292, 8.655, 6.856], [1.924, 3.563, 12.885], [8.154, 0.487, 7.002], [1.854, 2.555, 5.916], [8.254, 8.896, 10.685], [3.28, 4.896, 9.439], [1.869, 0.998, 14.169], [5.711, 3.874, 10.587], [9.471, 7.399, 7.074], [5.752, 3.035, 14.301], [7.084, 4.106, 5.917], [4.782, 1.491, 20.085], [1.024, 3.157, 11.647], [6.091, 1.266, 10.453], [5.453, 9.395, 11.099], [10.009, 3.853, 5.662], [5.543, 4.683, 8.064], [4.676, 9.556, 13.838], [7.511, 6.215, 11.494], [8.369, 7.263, 10.673], [1.576, 6.362, 12.064], [5.482, 9.376, 15.275], [2.164, 1.002, 8.054], [3.057, 6.606, 12.569], [2.068, 5.464, 8.477], [10.237, 2.258, 12.119], [4.044, 2.58, 8.983], [5.982, 2.379, 12.801], [8.352, 6.4, 7.707], [6.032, 5.204, 6.591], [10.206, 9.215, 8.848], [9.426, 3.38, 22.213], [1.92, 10.241, 21.594], [10.095, 1.886, 20.422], [8.09, 2.667, 11.214], [0.336, 3.468, 15.472], [9.202, 5.792, 17.805], [3.363, 8.641, 22.042], [3.476, 8.074, 12.004], [7.437, 6.99, 21.354], [2.313, 10.341, 15.863], [10.005, 8.724, 23.857], [5.97, 3.803, 20.983], [1.951, 1.646, 23.519], [3.132, 1.604, 21.856], [6.009, 5.677, 12.594], [4.966, 5.811, 21.028], [0.454, 5.183, 16.681], [4.18, 3.423, 22.009], [8.738, 1.461, 22.008], [0.64, 0.195, 19.955], [2.854, 10.182, 18.08], [6.862, 4.797, 22.753], [6.007, 0.152, 21.004], [1.162, 6.511, 18.117], [9.817, 7.074, 21.972], [7.264, 7.787, 23.784], [5.988, 6.661, 22.832], [0.375, 3.316, 17.831], [9.931, 10.216, 21.717], [1.556, 3.596, 21.719], [2.032, 8.692, 23.673], [7.726, 4.597, 20.174], [5.564, 4.225, 19.03], [0.677, 6.967, 23.432], [1.774, 6.856, 21.734], [2.067, 1.672, 20.026], [7.878, 9.91, 18.498], [2.658, 4.464, 19.546], [1.944, 5.071, 23.742], [3.832, 4.591, 17.911], [6.99, 9.798, 14.913], [6.406, 4.516, 14.099], [7.313, 4.91, 18.152], [9.212, 10.178, 14.164], [8.771, 5.284, 21.974], [9.83, 0.131, 18.404], [0.85, 3.461, 19.786], [9.922, 1.475, 16.458], [2.456, 8.133, 18.349], [3.074, 5.217, 22.033], [0.563, 3.429, 23.413], [2.672, 8.151, 16.306], [8.434, 8.584, 22.379], [9.947, 1.464, 23.701], [4.571, 0.884, 18.119], [0.849, 8.614, 19.532], [10.254, 5.149, 20.341], [7.43, 10.377, 22.377], [5.376, 7.467, 19.736], [9.967, 5.255, 23.754], [7.577, 3.223, 17.23], [5.448, 8.432, 21.595], [3.516, 8.379, 20.085], [6.608, 1.045, 17.512], [3.993, 6.807, 23.094], [4.359, 0.065, 22.28], [4.008, 6.726, 18.383], [5.852, 9.532, 19.186], [10.105, 6.949, 19.391], [6.807, 2.169, 21.73], [4.147, 2.634, 17.52], [0.739, 10.314, 23.307], [7.809, 0.558, 20.047], [0.488, 10.274, 13.121], [5.594, 7.892, 16.008], [8.329, 9.977, 15.149], [0.427, 2.42, 16.589], [5.879, 6.864, 16.882], [4.191, 3.063, 14.604], [2.999, 6.639, 14.182], [5.71, 5.512, 16.717], [9.202, 1.871, 11.306], [2.249, 3.021, 14.805], [6.932, 2.145, 16.715], [6.539, 2.144, 15.395], [2.47, 4.658, 16.371], [6.622, 7.104, 18.08], [9.999, 0.146, 16.938], [0.599, 9.844, 16.586], [8.696, 9.934, 16.502], [8.651, 8.329, 19.448], [5.868, 7.55, 13.023], [1.814, 1.841, 16.478]]}, "structure_after_r2SCAN": {"cell_angstrom": [10.5, 10.5, 29.0], "elements": "O O Si Si Si O O O Si O O Si O O Si O Si O Si Si O O O O O Si O Si O O O O Si O Si Si O O Si O O O O Si O O O O O O Si O O Si O O O O O O Si O Si O Si Si O O O Si Si O O O O O O O Hf O O Hf O Hf O Hf Hf O Hf O Hf Hf O O Hf O O O Hf O O O O O O Hf O O Hf O O Hf O O Hf O Hf O Hf O Hf Hf Hf O Hf O Hf O O O Hf O O O O O O O O O Hf O O Hf O Sn O B B B O O O B Sn B O O O B O O O O O", "tags": "111000111001100110111010000111100000001000100111101011110011111010111000221111211121221112211211222122211221112111112111122122111212121122111112111111111111111111111", "positions_angstrom": [[3.592, 0.487, 10.231], [9.488, 0.746, 10.635], [1.546, 8.19, 14.744], [5.177, 0.056, 6.881], [10.236, 8.836, 7.267], [8.065, 0.122, 8.58], [0.252, 4.402, 10.872], [4.46, 10.857, 16.083], [6.508, 2.676, 11.265], [1.141, 4.42, 7.661], [4.697, 5.555, 5.701], [0.501, 6.003, 10.824], [4.023, 5.745, 12.309], [2.021, 5.082, 5.296], [1.091, 3.98, 6.095], [9.694, 6.827, 11.164], [4.776, 8.973, 12.466], [6.965, 6.523, 6.844], [9.037, 9.997, 9.699], [4.652, 4.098, 9.283], [1.051, 6.357, 9.342], [5.476, 10.496, 8.444], [8.007, 6.94, 9.13], [4.266, 1.364, 6.482], [8.49, 2.088, 6.852], [3.159, 6.142, 5.826], [2.283, 10.496, 5.511], [5.178, 0.198, 10.024], [1.166, 9.421, 13.748], [1.756, 2.34, 10.444], [0.336, 7.229, 15.192], [9.384, 10.019, 6.471], [2.674, 8.983, 6.024], [4.204, 9.258, 6.602], [2.622, 1.268, 6.495], [8.585, 3.684, 6.508], [8.774, 4.814, 7.688], [2.877, 6.382, 7.414], [2.804, 1.646, 9.431], [6.706, 0.15, 6.275], [2.934, 7.616, 5.143], [1.292, 8.655, 6.856], [1.945, 3.818, 12.789], [8.154, 0.487, 7.002], [1.854, 2.555, 5.916], [8.298, 8.964, 10.698], [3.272, 4.963, 9.485], [1.888, 1.496, 14.046], [5.697, 3.964, 10.575], [9.471, 7.399, 7.074], [5.772, 3.244, 14.218], [7.084, 4.106, 5.917], [4.72, 2.028, 19.969], [1.054, 3.216, 11.64], [6.145, 1.43, 10.359], [5.531, 9.618, 11.178], [10.009, 3.853, 5.662], [5.543, 4.683, 8.064], [4.378, 9.88, 13.778], [7.17, 6.508, 11.415], [8.275, 7.339, 10.644], [1.518, 6.484, 11.922], [5.244, 9.742, 15.178], [2.164, 1.002, 8.054], [2.92, 6.914, 12.504], [2.068, 5.464, 8.477], [10.301, 2.215, 12.232], [3.99, 2.658, 8.943], [6.017, 2.5, 12.773], [8.352, 6.4, 7.707], [6.032, 5.204, 6.591], [10.206, 9.215, 8.848], [9.398, 3.956, 22.053], [1.893, 10.817, 21.434], [10.052, 2.449, 20.223], [8.154, 2.712, 11.259], [0.335, 4.098, 15.286], [9.152, 6.326, 17.661], [3.335, 9.217, 21.883], [3.469, 8.274, 11.797], [7.405, 7.576, 21.168], [2.372, 11.0, 15.835], [9.977, 9.301, 23.698], [5.948, 4.379, 20.869], [1.923, 2.222, 23.359], [3.104, 2.181, 21.696], [5.888, 6.025, 12.752], [4.93, 6.397, 20.858], [0.342, 5.78, 16.546], [4.152, 3.999, 21.849], [8.71, 2.038, 21.849], [0.607, 0.768, 19.779], [2.683, 10.765, 17.922], [6.834, 5.373, 22.594], [5.982, 0.705, 20.885], [1.12, 7.067, 17.943], [9.789, 7.651, 21.812], [7.236, 8.364, 23.624], [5.96, 7.237, 22.673], [0.252, 3.899, 17.652], [9.904, 10.792, 21.558], [1.528, 4.173, 21.56], [2.004, 9.269, 23.513], [7.698, 5.149, 20.019], [5.515, 4.737, 18.908], [0.65, 7.543, 23.273], [1.747, 7.432, 21.574], [2.026, 2.241, 19.836], [7.846, 10.499, 18.352], [2.593, 5.027, 19.341], [1.916, 5.648, 23.582], [3.814, 5.09, 17.76], [6.745, 10.118, 14.784], [6.444, 4.708, 14.058], [7.27, 5.427, 18.04], [8.728, 10.883, 13.834], [8.743, 5.86, 21.814], [9.874, 0.704, 18.074], [0.803, 4.026, 19.63], [9.789, 2.159, 16.124], [2.417, 8.641, 18.177], [3.047, 5.793, 21.874], [0.535, 4.005, 23.254], [2.314, 8.88, 16.051], [8.406, 9.16, 22.219], [9.919, 2.04, 23.541], [4.512, 1.445, 18.059], [0.824, 9.17, 19.341], [10.223, 5.717, 20.18], [7.403, 10.954, 22.217], [5.341, 8.027, 19.6], [9.94, 5.831, 23.594], [7.511, 3.759, 17.07], [5.42, 9.008, 21.436], [3.487, 8.953, 19.902], [6.531, 1.618, 17.524], [3.965, 7.384, 22.934], [4.331, 0.641, 22.121], [3.969, 7.281, 18.166], [5.841, 10.078, 19.036], [10.075, 7.518, 19.256], [6.769, 2.712, 21.537], [4.095, 3.138, 17.348], [0.711, 10.89, 23.147], [7.847, 1.066, 19.913], [0.129, 11.198, 13.922], [5.301, 8.337, 15.992], [7.994, 10.588, 14.964], [0.336, 3.075, 16.405], [5.68, 7.301, 16.82], [4.204, 3.271, 14.51], [2.702, 7.25, 14.076], [5.582, 5.959, 16.567], [9.222, 1.873, 11.34], [2.302, 3.644, 14.755], [6.899, 2.634, 16.646], [6.595, 2.41, 15.324], [2.479, 5.21, 16.178], [6.528, 7.537, 17.945], [9.831, 0.839, 16.647], [0.359, 10.587, 15.953], [8.497, 10.656, 16.254], [8.625, 8.875, 19.172], [5.729, 7.89, 13.216], [1.697, 2.414, 16.361]]}, "run_times": ["melt and quench of 2 cells with the learned potential PET-MAD, 64 runs (165 atoms): 3,891 to 7,274 s each on 4 vCPUs (AMD EPYC).", "r²SCAN relaxation, 127 runs (165 atoms): 132 to 909 s each on 16 vCPUs (AMD EPYC, Intel Xeon).", "HSE06 single point, 4 runs (165 atoms): 714 to 772 s each on 16 vCPUs (Intel Xeon)."]}